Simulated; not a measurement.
{"formula": "InAl4Sb5", "space_group": "Imm2", "property": "surface energy and band edges", "of": {"face": "(0 1 0)", "termination": "AlSb, with AlSb at 2.14 Å and InSb at 4.43 Å beneath it as cut"}, "method": {"name": "r²SCAN+rVV10 on a slab, with HSE06 for the band edges that are marked so", "program": "dft", "known_error": "In our tests on ten faces, ionisation energies were on average 0.4 eV off in HSE06 and 0.8 in r²SCAN, and up to 1.1 and 1.7 too low (MgO), and seven faces' affinities 0.3 and 0.4 eV off on average, and up to 0.9 and 1.2; the surface energy is untested."}, "notes": ["The band edges are the crystal's own, and leave out the face's states in the gap.", "The cut breaks 7.3 Al–Sb (2.68 Å) bonds per nm², for the two new faces together.", "The slab is bare and stoichiometric. A learned potential (PET-OMat) chose its cut and starting positions, from which r²SCAN+rVV10 relaxed it, with its middle held. A reconstruction may have been missed.", "The remaining notes are on the crystal's structure and ground state.", "The gap in r²SCAN+rVV10 is typically 20 to 30% too narrow, by our tests.", "With spin–orbit coupling a gap in r²SCAN+rVV10 is usually too narrow, so it needn't be nearer the real one than the gap without."], "values": {"surface_energy_J_per_m2": 0.75, "ionisation_energy_eV": 4.92, "electron_affinity_eV": 3.64, "ionisation_energy_hse06_eV": 5.06, "electron_affinity_hse06_eV": 3.45, "gap_at_face_eV": 0.88, "empty_surface_states_below_conduction_bottom_eV": 0.4, "tensile_surface_stress_averaged_over_directions_N_per_m": 0.2, "outer_atoms_move_out_from_slab_middle_A": {"Sb": 0.22, "Al": -0.58}}, "structure": {"cell": {"a": 4.401, "b": 22.021, "c": 6.23}, "sites": [["In", "2a", 0, 0, 0], ["Al", "4d", 0, 0.2021, 0.0005], ["Al", "4d", 0, 0.3975, 0.9989], ["Sb", "2b", 0, 0.5, 0.2244], ["Sb", "4d", 0, 0.1053, 0.2564], ["Sb", "4d", 0, 0.3, 0.2548]], "relaxed_in": "r²SCAN+rVV10", "starting_structure": "a calculated one, made by putting other elements into a structure from the Materials Project or the Crystallography Open Database and relaxing it with the learned potential PET-OMat", "slab": {"atoms": 20, "thickness_A": 22.0, "surface_cell": {"a": 4.4, "b": 6.23, "gamma": 90.0}}}, "ground_state": {"method": "r²SCAN+rVV10", "program": "dft", "energy_above_hull_meV_per_atom": 3, "magnetic_order": "none"}, "notes_on_the_results": {"notes": ["The values leave out spin–orbit coupling, which takes the crystal's gap from 1.28 to 1.10 eV, and can move both band edges.", "Another cut of this face gives 0.68 J/m², as the mean of its two sides.", "Another cut of this face gives 0.75 J/m², as the mean of its two sides."]}, "run_times": {"this_property": ["The learned potential PET-OMat, first guess at the structure, which DFT may not use (10 atoms): 9 s on 4 vCPUs (AMD EPYC).", "The learned potential PET-OMat, screening and relaxations of candidate slabs, 4 runs (at most 128 atoms): from 78 s (1 face) to 4.2 min (14 faces) on 16 vCPUs, summing to 9.2 min.", "r²SCAN+rVV10 single point, 29 runs: from 9 s (20 atoms, 36 k-points) to 7.1 min (100 atoms, 28 k-points, cell with vacuum) on 16 vCPUs (AMD EPYC), summing to 50 min.", "r²SCAN+rVV10 single point, 9 runs (10 atoms): from 12 s (48 k-points) to 32 s (140 k-points) on 4 vCPUs (AMD EPYC), summing to 2.7 min.", "r²SCAN+rVV10 relaxation in a fixed cell, 3 runs (10 atoms, 12 k-points, cell with vacuum, 4 steps): 18 to 20 s each on 4 vCPUs (AMD EPYC), summing to 57 s.", "r²SCAN+rVV10 relaxation in a fixed cell, 11 runs (cell with vacuum): from 18 s (20 atoms, 20 k-points, 4 steps) to 10 min (80 atoms, 20 k-points, 7 steps) on 16 vCPUs (AMD EPYC), summing to 23 min.", "r²SCAN+rVV10 single point with band energies, 5 runs (cell with vacuum): from 29 s (20 atoms, 35 k-points, bands at 26 k-points) to 7.0 min (80 atoms, 35 k-points, bands at 17 k-points) on 16 vCPUs (AMD EPYC), summing to 14 min.", "r²SCAN+rVV10 single point with band energies, 2 runs (10 atoms, bands at 1 k-point): 9 s (25 k-points) and 13 s (64 k-points) on 4 vCPUs (AMD EPYC).", "HSE06 single point with band energies (10 atoms, 64 k-points, bands at 3 k-points): 66 s on 16 vCPUs (AMD EPYC).", "HSE06 single point, 4 runs (cell with vacuum): from 77 s (10 atoms, 12 k-points) to 19 min (30 atoms, 8 k-points) on 16 vCPUs (AMD EPYC), summing to 24 min.", "HSE06 single point, 2 runs (60 atoms, cell with vacuum): 42 min (3 k-points) and 52 min (6 k-points) on 32 vCPUs (AMD EPYC).", "Together these used 83 vCPU-hours.", "These runs were for 8 cuts of its faces together."]}}